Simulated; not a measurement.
{"reaction": "AlMe2(Me-amd) → AlMe2 + Me-amd", "what": "Loss of Me-amd from (N,N'-dimethylacetamidinato)dimethylaluminium as a radical, in the gas", "ligands": {"Me": "methyl", "Me-amd": "N,N'-dimethylacetamidinato"}, "about": "Each species is calculated as one uncharged molecule in vacuum, in its lowest form found, whatever its form in a real solid, liquid or vapour. Molecules are chosen to fill series, and some have never been made.", "series": ["Loss of Me-amd from MMe2(Me-amd) as a radical, in the gas", "Loss of X from AlMe2X as a radical, in the gas", "Loss of Me-amd from Al(Me-amd)Z2 as a radical, in the gas"], "method": {"program": "The DFT code, in Gaussian basis sets, with all electrons and scalar relativity (X2C).", "structures": "Shapes, conformers and spins were searched with the learned potential OrbMol-v2. The lowest few of each spin were then relaxed in PBE0-D3(BJ), which also gave the harmonic vibrations. That used x2c-TZVPPall on C and H, and the energies' basis on other atoms.", "energies": "Single points on those structures, each with a search for lower electronic states, in x2c-TZVPPall (quadruple zeta from K on) with added diffuse functions, and with no counterpoise correction. Open shells are unrestricted, and so is a singlet where that lowers it. Each species has the spin that is lowest in ωB97M-V, which is the main method. ωB97M(2) is a double hybrid.", "CCSD(T)": "On restricted Hartree–Fock orbitals, in x2c-TZVPPall, plus MP2's change on going to x2c-QZVPPall with added diffuse functions. Hf to Hg instead have cc-pwCVTZ-PP and cc-pwCVQZ-PP, with core potentials. The valence is correlated, with any shells just under it, and the rest is frozen. It isn't extrapolated to a complete basis. Where CCSD(T)'s reference wasn't Hartree–Fock's lowest determinant, both runs of MP2 kept that reference, by maximum overlap. ", "thermal_terms": "An ideal gas at 1 bar, of rigid rotors with PBE0-D3(BJ)'s unscaled harmonic vibrations. The entropy of modes under about 100 cm⁻¹ is damped by Grimme's formula. Only one conformer counts, so entropies and free energies of floppy molecules are rough. All the methods share these terms, and the spin–orbit shift.", "charges_and_bond_orders": "Intrinsic charges and spin populations come from the DFT code's own form of intrinsic atomic orbitals, and bond orders are Wiberg–Mayer indices in similar orbitals.", "spin_orbit_coupling": "Only degenerate radicals' first-order lowering is counted, from their PBE0 orbitals, or for a free atom from the DFT code's built-in PBE atom."}, "check_against_measurements": "This reaction counts as unchecked, as the check had too few cases like it. On 36 measured main-group bond enthalpies (nearly all to H, halogens or alkyls, and none of them to Ga or In), ωB97M-V is off by a mean of 10 kJ/mol (3.1%), and passes the marks that were set beforehand.", "check_of_the_search": "Of 139 random reactions that were searched again, with 2.5 times the effort and other random starts, 0 of 263 species and 2 of 32 saddles came out over 4 kJ/mol lower. The largest fall in a barrier was 41 kJ/mol (13%). The reaction enthalpies moved by a mean of 0.1 kJ/mol (0.04%). That leaves out 1 whose repeat hadn't ended.", "doubts": ["Some of these results are doubtful; see the notes after them."], "products_less_reactants": {"enthalpy_at_298_K_kJ_per_mol": {"ωB97M-V": 505.5, "PBE0-D3(BJ)": 480.0, "r²SCAN-D4": 473.3, "ωB97M(2)": 505.2, "CCSD(T)": 501.6}, "agreement": "The 5 values agree on its sign. They span 32 kJ/mol, or 6% of ωB97M-V's.", "its_parts_kJ_per_mol": {"ωB97M-V electronic energy": 520.4, "spin–orbit shift": 0.0, "PBE0-D3(BJ) zero-point energy": -15.9, "heating to 298 K": 1.1}, "PBE0-D3(BJ)_entropy_at_298_K_J_per_mol_K": 193, "ωB97M-V_Gibbs_energy_at_1_bar_kJ_per_mol": {"298 K": 448, "500 K": 407, "700 K": 367}, "D3(BJ)_dispersion's_part_of_PBE0's_value_kJ_per_mol": 12.6}, "the_broken_bond_in_PBE0-D3(BJ)": {"ligand": "Me-amd", "binds": "by 2 of its 2 possible donor atoms", "distances_Å": {"Al–N": [1.939, 1.943]}, "sum_of_those_bonds'_orders": 0.98, "ligand's_intrinsic_charge_e": -0.32, "ligand's_Bader_charge_e": -0.83, "electronic_energy_to_part_the_unrelaxed_fragments_kJ_per_mol": 524, "their_relaxation_afterwards_kJ_per_mol": {"the rest": -1, "the ligand": -29}}, "ceilings_on_the_rate": {"method": "A rough ceiling, as no path was searched: the equilibrium constant, times the rate at which the two products would rejoin if every collision of hard spheres 5 Å across did so, and at most kT/h. A barrier to rejoining, a change of spin or the need to line up makes the real rate lower, perhaps by powers of ten. It's the forward rate alone, in the high-pressure limit, so a small molecule at a reactor's pressure can be far slower, and a surface far faster. The rates aren't checked against measurements, and an error of 10 kJ/mol changes one 8-fold at 300 °C. The methods share their entropies, whose error can be tenfold too, and isn't in the spread.", "200 °C": {"log10_of_the_rate_per_s": {"ωB97M-V": -35.7, "PBE0-D3(BJ)": -32.9, "r²SCAN-D4": -32.2, "ωB97M(2)": -35.7, "CCSD(T)": -35.3}, "spread_across_methods_in_powers_of_ten": 3.6, "in_ωB97M-V": {"set_by": "the products' parting", "ΔH_kJ_per_mol": 504, "log10_of_the_prefactor_of_exp(−ΔH/RT)_per_s": 19.9}}, "300 °C": {"log10_of_the_rate_per_s": {"ωB97M-V": -26.0, "PBE0-D3(BJ)": -23.7, "r²SCAN-D4": -23.1, "ωB97M(2)": -26.0, "CCSD(T)": -25.6}, "spread_across_methods_in_powers_of_ten": 2.9, "in_ωB97M-V": {"set_by": "the products' parting", "ΔH_kJ_per_mol": 504, "log10_of_the_prefactor_of_exp(−ΔH/RT)_per_s": 19.9}}, "400 °C": {"log10_of_the_rate_per_s": {"ωB97M-V": -19.1, "PBE0-D3(BJ)": -17.2, "r²SCAN-D4": -16.6, "ωB97M(2)": -19.1, "CCSD(T)": -18.8}, "spread_across_methods_in_powers_of_ten": 2.5, "in_ωB97M-V": {"set_by": "the products' parting", "ΔH_kJ_per_mol": 503, "log10_of_the_prefactor_of_exp(−ΔH/RT)_per_s": 19.9}}}, "species": [{"species": "AlMe2(Me-amd)", "name": "(N,N'-dimethylacetamidinato)dimethylaluminium", "formula": "C6H15AlN2", "spin": "singlet", "starts_relaxed": {"by the learned potential": 24, "by DFT, until clearly higher": 1}, "in_PBE0-D3(BJ)": {"bonds_to_the_centre": [{"ligand": "Me", "count": 2, "distances_Å": {"Al–C": 1.963}, "bond_order": 0.79, "relaxed_force_constant_N_per_m": 222, "ligand's_intrinsic_charge_e": -0.42}, {"ligand": "Me-amd", "count": 1, "binds": "by 2 of its 2 possible donor atoms", "distances_Å": {"Al–N": [1.939, 1.943]}, "sum_of_those_bonds'_orders": 0.98, "ligand's_intrinsic_charge_e": -0.32}], "angles_degrees": {"C–Al–C": [120], "C–Al–N": [114], "N–Al–N": [69]}, "centre's_charge_e": {"intrinsic": 1.16, "Bader": 2.39}, "dipole_moment_D": 3.95, "highest_filled_level_eV": -6.21, "orbital_gap_eV": 5.8, "zero_point_energy_kJ_per_mol": 532.6, "entropy_at_298_K_J_per_mol_K": 480, "strongest_harmonic_infrared_bands_[cm⁻¹,km/mol]": [[701, 133], [728, 150], [1440, 140], [1605, 448], [3004, 182]], "atoms_Å": "Al 0.000 0.000 0.000; C 0.819 -1.537 0.906; H 1.559 -1.223 1.649; H 0.073 -2.132 1.444; H 1.325 -2.207 0.205; C -0.959 1.360 1.041; H -0.309 1.831 1.787; H -1.360 2.158 0.410; H -1.799 0.927 1.593; C 2.219 1.450 -1.846; N 1.048 0.712 -1.473; C 0.177 0.214 -2.337; C 0.266 0.332 -3.820; N -0.808 -0.418 -1.713; C -1.887 -1.059 -2.403; H 2.748 1.753 -0.942; H 2.919 0.858 -2.447; H 1.984 2.364 -2.403; H -0.620 0.838 -4.207; H 0.290 -0.663 -4.270; H 1.151 0.881 -4.131; H -2.466 -0.361 -3.019; H -1.548 -1.874 -3.053; H -2.571 -1.490 -1.673"}}, {"species": "AlMe2", "name": "dimethylaluminium", "formula": "C2H6Al", "spin": "doublet", "⟨S²⟩_in_ωB97M-V": 0.751, "starts_relaxed": {"by the learned potential": 16, "by DFT, until clearly higher": 1}, "in_PBE0-D3(BJ)": {"bonds_to_the_centre": [{"ligand": "Me", "count": 2, "distances_Å": {"Al–C": 1.969}, "bond_order": 0.87, "relaxed_force_constant_N_per_m": 207, "ligand's_intrinsic_charge_e": -0.38}], "angles_degrees": {"C–Al–C": [118]}, "centre's_charge_e": {"intrinsic": 0.76, "Bader": 1.49}, "centre's_intrinsic_spin_population": 0.82, "dipole_moment_D": 0.43, "highest_filled_level_eV": -4.98, "orbital_gap_eV": 3.22, "zero_point_energy_kJ_per_mol": 182.5, "entropy_at_298_K_J_per_mol_K": 312, "strongest_harmonic_infrared_bands_[cm⁻¹,km/mol]": [[672, 60], [738, 74], [1185, 15], [3021, 20], [3096, 20]], "atoms_Å": "Al 0.000 0.000 0.000; C 1.318 0.238 1.444; H 0.907 0.658 2.362; H 1.767 -0.732 1.685; H 2.128 0.891 1.100; C 0.656 -0.666 -1.733; H 1.182 -1.616 -1.586; H -0.125 -0.820 -2.479; H 1.383 0.043 -2.143"}}, {"species": "Me-amd", "name": "the neutral radical of the N,N'-dimethylacetamidinato ligand", "formula": "C4H9N2", "smiles": "C[N]C(C)=NC", "spin": "doublet", "⟨S²⟩_in_ωB97M-V": 0.786}], "notes_on_the_results": {"doubts": ["The DFT code warned of Me-amd in CCSD(T) (reference not lowest), so that method's value is less sure."]}, "run_times": ["search over shapes, conformers and spins, with the learned potential OrbMol-v2, 3 runs (9 to 24 atoms): 30 to 135 s each on 4 vCPUs (AMD EPYC, Intel Xeon).", "PBE0-D3(BJ) relaxations and vibrations, in the DFT code (24 atoms): 202 s on 8 vCPUs (AMD EPYC).", "single points in four functionals, with PBE0's charges and bond orders, in the DFT code (24 atoms): 188 s on 8 vCPUs (AMD EPYC).", "PBE0-D3(BJ) relaxations and vibrations, in the DFT code, 2 runs (9 to 15 atoms): 30 to 69 s each on 4 vCPUs (AMD EPYC).", "single points in four functionals, with PBE0's charges and bond orders, in the DFT code, 2 runs (9 to 15 atoms): 47 to 68 s each on 4 vCPUs (AMD EPYC).", "CCSD(T) in a triple-zeta basis, and MP2 in a quadruple-zeta one, in the DFT code (24 atoms): 434 s on 32 vCPUs (AMD EPYC).", "CCSD(T) in a triple-zeta basis, and MP2 in a quadruple-zeta one, in the DFT code (9 atoms): 18 s on 8 vCPUs (AMD EPYC).", "CCSD(T) in a triple-zeta basis, and MP2 in a quadruple-zeta one, in the DFT code, 2 runs (15 atoms): 464 to 522 s each on 16 vCPUs (AMD EPYC).", "PBE0-D3(BJ) single points of the two unrelaxed fragments, in the DFT code (15 atoms): 11 s on 8 vCPUs (AMD EPYC)."]}